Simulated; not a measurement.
{"material": "Sr(111) on TaN-ended Ta₂N(−12−11) (ε-Fe₂N structure)", "family": "metal films on conducting carbides and nitrides", "design": {"metal": "Sr(111)", "substrate": "Ta2N(-12-11):TaN"}, "interface": "Sr(111) on TaN-ended Ta₂N(−12−11) (ε-Fe₂N structure)", "metal_structure": "fcc", "model": "A clean film on a clean face, at 0 K. It is strained to a common cell with at least six of its atoms to a layer, and never to a smaller one or a multiple of that, even where the two lattices match, so it usually meets the face at many different sites. The work of adhesion is the work to part them, or twice the metal's surface energy if that is less. The contact angle follows from it by the Young–Dupré equation.", "method": "r²SCAN+rVV10 with PAW at 450 eV, in the DFT code. The learned potential PET-MAD searched for the face's reconstruction and the film's placing, and DFT relaxed the lowest that it found, with the ceramic's lower half held and the film's outer layers rigid. There is no dipole correction. Each material's crystal and surface energy, and an insulator's band edges, were calculated once beforehand, and aren't among this design's timed runs.", "check_against_measurements": {"summary": "The work of adhesion was compared with published wetting, mostly read at second hand (Samsonov 1980, Xiao 1996, Nicholas 1998, Frage 2002, and others). Nearly all is of liquid drops, whose works were divided by 0.78, the median ratio of the liquids' measured tensions to the calculated surface energies. Only six pairs on these crystals were scored, too few for a verdict. Changes between Ag, Cu, Co and Ni on TiN were 0.89 J/m² off, against 1.68 for predicting none. The one change of substrate was 2.7 J/m² off, against a single doubtful angle for Co on ZrN, so the least change is supported only for a change of metal. On TiN and TiC, Ag, Cu, Co and Sn came out 0.5 to 1.2 J/m² too high. Pairs that reacted in the laboratory or were disputed were left out, though some are allowed here, such as Co on TiC. The angle was not scored, and the height is unchecked. Those six are all on the rock salt structure. Two that were found later, Cu on Mo₂C and Ag on Ti₂SnC, were missed by 0.1 and 0.2 J/m². The second was calculated to wet fully, so its value is just twice silver's surface energy. The other structures are unchecked, as are films of Sb, Bi and compounds.", "properties": {"work of adhesion": {"bar": "missed, with an error in a change of 1.30 J/m² where at most 0.45 was allowed, on 4 independent changes where 8 were needed", "least_change_taken_as_resolved": "1.5 J/m²"}}}, "known_limit": "The work to part is the strained film's, while the metal's surface energy is the unstrained one. The contact angle, the cap on the work of adhesion and any interface energy therefore mix the two, and may be biased where the strain changes the film's area by over 5%, as it does in this cell. The size of that bias wasn't calculated.", "warnings": ["This face's ending names its highest atoms, or an ionic crystal's highest cation, which needn't make up its whole outer plane.", "To fit the cell, the film is strained by over 7% in one direction, far more than a thick film would hold. The work to part is that strained film's, while the metal's surface energy, which sets the contact angle and caps the work of adhesion, is the unstrained one."], "work_of_adhesion_J_per_m2": 0.86, "work_to_part_J_per_m2": 1.72, "work_to_part_before_sides_relax_J_per_m2": 1.83, "work_to_part_by_PET_MAD_J_per_m2": 1.53, "contact_angle_degrees": 0, "metal_surface_energy_J_per_m2": 0.43, "ceramic_surface_energy_mean_of_both_faces_J_per_m2": 2.78, "first_layer_above_highest_ceramic_atom_angstrom": 2.78, "first_layer_to_nearest_ceramic_atom": {"Sr–Ta": {"least_angstrom": 3.14, "mean_angstrom": 3.3}, "Sr–N": {"least_angstrom": 2.68, "mean_angstrom": 3.53}}, "in_the_top_angstrom_of_a_cell_of_the_bare_face": "2 N and 6 Ta", "area_angstrom2": 102.1, "film_principal_strains": [-0.0136, -0.0718], "angle_as_laid_between_film_shortest_in_plane_bond_and_face_shortest_repeat_degrees": 14.5, "k_mesh": [4, 2, 1], "crystals": ["Ta₂N is indexed in P-31m, with a = 5.279 Å, c = 4.921 Å, as DFT relaxed it. It started from the Materials Project's entry mp-1079438, which PET-MAD relaxed first."], "structure_relaxed_by_PET_MAD": {"cell_angstrom": [[7.217, 0.0, 0.0], [-2.849, 14.149, 0.0], [0.0, 0.0, 32.591]], "elements": ["Ta", "Ta", "Ta", "Ta", "Ta", "Ta", "N", "N", "N", "N", "Ta", "Ta", "Ta", "Ta", "Ta", "Ta", "N", "N", "Ta", "Ta", "Ta", "Ta", "Ta", "Ta", "N", "N", "N", "N", "Ta", "Ta", "Ta", "Ta", "Ta", "Ta", "N", "N", "Ta", "Ta", "Ta", "Ta", "Ta", "Ta", "N", "N", "N", "N", "Ta", "Ta", "Ta", "Ta", "Ta", "Ta", "N", "N", "Ta", "Ta", "Ta", "Ta", "Ta", "Ta", "N", "N", "N", "N", "Ta", "Ta", "Ta", "Ta", "Ta", "Ta", "N", "N", "Sr", "Sr", "Sr", "Sr", "Sr", "Sr", "Sr", "Sr", "Sr", "Sr", "Sr", "Sr", "Sr", "Sr", "Sr", "Sr", "Sr", "Sr", "Sr", "Sr", "Sr", "Sr", "Sr", "Sr", "Sr", "Sr", "Sr", "Sr"], "positions_angstrom": [[-0.871, 12.544, 13.53], [0.515, 5.426, 13.55], [4.47, 10.26, 13.579], [5.774, 3.16, 13.55], [2.396, 7.744, 13.585], [3.902, 0.611, 13.492], [4.222, 12.36, 13.584], [5.601, 5.242, 13.587], [0.3, 7.559, 13.601], [1.805, 0.536, 13.592], [0.068, 9.724, 13.303], [1.497, 2.696, 13.301], [2.065, 12.138, 13.298], [3.447, 5.074, 13.195], [5.398, 7.347, 13.221], [6.922, 0.321, 13.161], [3.9, 8.62, 12.339], [5.367, 1.526, 12.28], [2.404, 9.829, 11.36], [3.849, 2.752, 11.306], [4.319, 12.216, 11.304], [5.729, 5.139, 11.285], [0.441, 7.5, 11.321], [1.888, 0.446, 11.292], [0.261, 9.643, 11.196], [1.7, 2.581, 11.186], [2.187, 11.965, 11.188], [3.589, 4.912, 11.152], [2.029, 14.114, 10.929], [3.429, 7.076, 10.933], [-1.88, 9.386, 10.949], [-0.434, 2.317, 10.929], [0.052, 11.775, 10.969], [1.456, 4.7, 10.938], [-1.419, 12.981, 9.969], [-0.002, 5.915, 9.966], [5.746, 7.113, 8.975], [7.17, 0.038, 8.975], [0.46, 9.472, 8.974], [1.884, 2.397, 8.974], [2.39, 11.829, 8.974], [3.814, 4.754, 8.974], [2.184, 13.968, 8.788], [3.608, 6.893, 8.788], [-1.678, 9.251, 8.788], [-0.253, 2.177, 8.788], [-1.838, 11.378, 8.619], [-0.414, 4.303, 8.619], [0.067, 13.706, 8.619], [1.492, 6.631, 8.619], [3.411, 9.024, 8.574], [4.836, 1.95, 8.574], [1.892, 10.266, 7.622], [3.317, 3.191, 7.622], [0.38, 11.506, 6.736], [1.805, 4.431, 6.736], [2.372, 13.814, 6.606], [3.796, 6.739, 6.606], [-1.487, 9.098, 6.606], [-0.062, 2.023, 6.606], [-1.685, 11.241, 6.297], [-0.261, 4.166, 6.297], [0.232, 13.583, 6.298], [1.656, 6.509, 6.298], [1.37, 8.58, 6.499], [2.795, 1.505, 6.499], [3.445, 11.113, 6.504], [4.869, 4.039, 6.504], [-1.95, 13.413, 6.347], [-0.525, 6.339, 6.347], [5.266, 7.505, 5.5], [6.69, 0.43, 5.5], [10.516, 5.346, 16.356], [6.874, 3.203, 16.562], [3.431, 9.293, 16.546], [7.033, 7.529, 16.274], [3.636, 13.262, 16.202], [7.247, 11.435, 16.463], [7.412, 15.531, 16.387], [5.245, 6.14, 20.007], [8.757, 4.12, 20.088], [5.462, 10.175, 20.083], [8.937, 8.137, 20.066], [5.643, 14.221, 19.965], [9.183, 12.194, 20.055], [2.141, 16.227, 20.066], [7.426, 6.508, 23.589], [3.709, 4.487, 23.589], [7.643, 10.551, 23.589], [3.926, 8.53, 23.589], [7.86, 14.594, 23.589], [4.143, 12.572, 23.589], [4.36, 16.615, 23.589], [9.832, 6.508, 27.091], [6.115, 4.487, 27.091], [2.832, 10.551, 27.091], [6.332, 8.53, 27.091], [3.049, 14.594, 27.091], [6.549, 12.572, 27.091], [6.766, 16.615, 27.091]]}, "structure_relaxed_by_DFT": {"cell_angstrom": [[7.217, 0.0, 0.0], [-2.849, 14.149, 0.0], [0.0, 0.0, 32.591]], "elements": ["Ta", "Ta", "Ta", "Ta", "Ta", "Ta", "N", "N", "N", "N", "Ta", "Ta", "Ta", "Ta", "Ta", "Ta", "N", "N", "Ta", "Ta", "Ta", "Ta", "Ta", "Ta", "N", "N", "N", "N", "Ta", "Ta", "Ta", "Ta", "Ta", "Ta", "N", "N", "Ta", "Ta", "Ta", "Ta", "Ta", "Ta", "N", "N", "N", "N", "Ta", "Ta", "Ta", "Ta", "Ta", "Ta", "N", "N", "Ta", "Ta", "Ta", "Ta", "Ta", "Ta", "N", "N", "N", "N", "Ta", "Ta", "Ta", "Ta", "Ta", "Ta", "N", "N", "Sr", "Sr", "Sr", "Sr", "Sr", "Sr", "Sr", "Sr", "Sr", "Sr", "Sr", "Sr", "Sr", "Sr", "Sr", "Sr", "Sr", "Sr", "Sr", "Sr", "Sr", "Sr", "Sr", "Sr", "Sr", "Sr", "Sr", "Sr"], "positions_angstrom": [[-0.875, 12.539, 13.517], [0.519, 5.433, 13.527], [4.467, 10.304, 13.526], [5.817, 3.206, 13.477], [2.356, 7.731, 13.561], [3.846, 0.605, 13.41], [4.173, 12.39, 13.574], [5.548, 5.263, 13.558], [0.261, 7.589, 13.589], [1.76, 0.577, 13.612], [0.053, 9.723, 13.264], [1.507, 2.686, 13.235], [2.058, 12.141, 13.259], [3.44, 5.059, 13.165], [5.374, 7.342, 13.224], [6.905, 0.338, 13.168], [3.872, 8.631, 12.375], [5.355, 1.532, 12.308], [2.394, 9.836, 11.32], [3.833, 2.761, 11.283], [4.316, 12.231, 11.297], [5.735, 5.156, 11.258], [0.434, 7.497, 11.309], [1.861, 0.435, 11.265], [0.268, 9.648, 11.17], [1.698, 2.576, 11.152], [2.177, 11.963, 11.167], [3.602, 4.898, 11.122], [2.004, 14.114, 10.932], [3.408, 7.076, 10.939], [-1.887, 9.412, 10.957], [-0.447, 2.342, 10.928], [0.054, 11.769, 10.947], [1.47, 4.699, 10.904], [-1.422, 12.971, 9.965], [0.006, 5.912, 9.962], [5.746, 7.113, 8.975], [7.17, 0.038, 8.975], [0.46, 9.472, 8.974], [1.884, 2.397, 8.974], [2.39, 11.829, 8.974], [3.814, 4.754, 8.974], [2.184, 13.968, 8.788], [3.608, 6.893, 8.788], [-1.678, 9.251, 8.788], [-0.253, 2.177, 8.788], [-1.838, 11.378, 8.619], [-0.414, 4.303, 8.619], [0.067, 13.706, 8.619], [1.492, 6.631, 8.619], [3.411, 9.024, 8.574], [4.836, 1.95, 8.574], [1.892, 10.266, 7.622], [3.317, 3.191, 7.622], [0.38, 11.506, 6.736], [1.805, 4.431, 6.736], [2.372, 13.814, 6.606], [3.796, 6.739, 6.606], [-1.487, 9.098, 6.606], [-0.062, 2.023, 6.606], [-1.685, 11.241, 6.297], [-0.261, 4.166, 6.297], [0.232, 13.583, 6.298], [1.656, 6.509, 6.298], [1.37, 8.58, 6.499], [2.795, 1.505, 6.499], [3.445, 11.113, 6.504], [4.869, 4.039, 6.504], [-1.95, 13.413, 6.347], [-0.525, 6.339, 6.347], [5.266, 7.505, 5.5], [6.69, 0.43, 5.5], [10.492, 5.27, 16.352], [6.88, 3.215, 16.562], [3.634, 9.157, 16.573], [7.14, 7.484, 16.247], [3.802, 13.12, 16.179], [7.465, 11.332, 16.409], [7.445, 15.394, 16.391], [5.249, 6.186, 19.944], [8.766, 4.152, 20.061], [5.485, 10.233, 20.053], [8.939, 8.192, 20.031], [5.648, 14.272, 19.943], [9.202, 12.244, 20.016], [2.134, 16.274, 20.064], [7.463, 6.472, 23.565], [3.746, 4.451, 23.565], [7.68, 10.515, 23.565], [3.963, 8.494, 23.565], [7.897, 14.558, 23.565], [4.18, 12.536, 23.565], [4.397, 16.579, 23.565], [9.869, 6.472, 27.067], [6.152, 4.451, 27.067], [2.869, 10.515, 27.067], [6.369, 8.494, 27.067], [3.086, 14.558, 27.067], [6.586, 12.536, 27.067], [6.803, 16.579, 27.067]]}, "work_of_adhesion_is_capped": "The calculated work to part is larger than the metal's own work of cohesion, so the work of adhesion is the latter. The work to part is the interface's, and a margin of under about 0.1 J/m² doesn't settle which would break first.", "run_times": ["search of a film's placings with PET-MAD (100 atoms): 106 s on 16 vCPUs (AMD EPYC).", "r²SCAN+rVV10 relaxation of a slab, 5 runs (28 to 100 atoms): 29 to 226 s each on 16 vCPUs (AMD EPYC)."]}